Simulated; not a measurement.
{"formula": "La3Fe7Al2", "space_group": "R-3m", "property": "electric field gradients and quadrupole couplings", "method": {"name": "r²SCAN", "program": "dft", "known_error": "In our tests on 74 crystals, none a known magnet or with a U, 83 quadrupole couplings lay typically 10% from the measured ones, but small ones can be far off, and in four salts with nearly degenerate d orbitals Fe's Mössbauer splittings were mostly 1.6 to 3 times too large."}, "notes": ["The gradients are for atoms at rest. Vzz is the tensor's principal value of largest size. A coupling is the size of eQVzz/h, for the isotope's tabulated quadrupole moment Q (Stone, IAEA, INDC(NDS)-0833, 2021). A site's number counts its element's sites in the structure's order.", "The gradients are those of the magnetic state, whose order, uneven filling of the orbitals or slight distortion can give a site a gradient or an asymmetry that the structure's symmetry forbids. Where it makes a site's atoms differ, the largest is given. An NQR line leaves out the hyperfine field of that order, which would split it.", "The remaining notes are on the crystal's structure and ground state.", "r²SCAN puts the magnetic metals Cr, Fe and Co too low in energy beside many of their compounds, so one that has been made can seem unstable, most of all where that element is among its competing phases.", "r²SCAN can give a metal moments that are too large, or that the real one lacks, and can choose the wrong order."], "caution": "The crystal's structure or ground state is in some doubt; see the notes after the results.", "structure": {"cell": {"a": 5.359, "c": 25.425}, "sites": [["La", "3a", 0, 0, 0], ["La", "6c", 0, 0, 0.1406], ["Fe", "3b", 0, 0, 0.5], ["Fe", "18h", 0.156, 0.844, 0.4145], ["Al", "6c", 0, 0, 0.3295]], "relaxed_in": "r²SCAN", "starting_structure": "a guess, made by putting other elements into a structure that a learned potential had relaxed, and scaling its cell"}, "values": {"sites": {"La1": {"Vzz_1e21_V_per_m2": 9.27, "asymmetry": 0.0, "isotope": "139La", "quadrupole_coupling_size_MHz": 46.2, "highest_NQR_line_MHz": 9.89}, "La2": {"Vzz_1e21_V_per_m2": -9.28, "asymmetry": 0.0, "isotope": "139La", "quadrupole_coupling_size_MHz": 46.2, "highest_NQR_line_MHz": 9.9}, "Fe1": {"Vzz_1e21_V_per_m2": -9.31, "asymmetry": 0.0}, "Fe2": {"Vzz_1e21_V_per_m2": -6.03, "asymmetry": 0.39}, "Al": {"Vzz_1e21_V_per_m2": -2.16, "asymmetry": 0.0, "Vzz_axis": "along c", "isotope": "27Al", "quadrupole_coupling_size_MHz": 7.66, "highest_NQR_line_MHz": 2.3}}}, "ground_state": {"method": "r²SCAN", "program": "dft", "energy_above_hull_meV_per_atom": 175, "magnetic_order": "antiferromagnetic"}, "notes_on_the_results": {"notes": ["By Löwdin's projections, Al's p orbital along the axis of Vzz holds 0.99 electrons, and the two across it 0.78 each on average. These counts move charge from anions to cations, so they compare only between sites with like neighbours, and to about 0.03 electron. In our tests such counts followed large changes of a gradient, but not always those of about 10%.", "At La1, La2, Fe1 and Fe2, a coarser mesh of k-points may change the gradient by up to a quarter, or by 0.04 × 10²¹ V/m² where it is small.", "The remaining notes are on the crystal's structure and ground state.", "The crystal's relaxation moved far from the starting structure."]}, "run_times": {"this_property": ["r²SCAN single point with electric field gradients, 2 runs (24 atoms, spin-polarised): 49 s (256 k-points) and 60 s (432 k-points) on 16 vCPUs (AMD EPYC).", "r²SCAN single point (24 atoms, 256 k-points, spin-polarised): 61 s on 16 vCPUs (AMD EPYC).", "Together these used 45 vCPU-minutes."]}}